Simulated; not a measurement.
{"formula": "Ti4RhIr2", "space_group": "R-3m", "property": "optical response and colour of a metal", "method": {"name": "r²SCAN", "program": "dft", "known_error": "In our tests on 21 metals, its reflectance near 633 nm missed the measured one by 4 percentage points in the median, but by 19 to 28 in copper, TiN and AuAl₂, and in an earlier test by 38 in VN."}, "notes": ["The spectrum is that of independent particles, without local fields or spin–orbit coupling. The free electrons' damping isn't calculated, but taken as 0.1 eV. The transitions between bands are smeared by 0.1 eV, and their lifetimes, which would smooth peaks and dips, are left out.", "A reflectance is a flat surface's at normal incidence, and the colour is that of its mirror reflection in daylight. They and ε are means over polarisations. The film is free-standing and has that mean ε, and the sunlight is AM1.5G. The sphere is far smaller than the wavelength, and a value for a range is a mean over photon energy. The dip is the lowest clear local minimum from 390 to 750 nm, and its place is only rough.", "The lowest plasmon is taken as the first energy at which ε₁ rises through zero with an ε₂ under 2, or under 5 if that zero is sharp. The strongest peak of energy loss can lie far higher. Over 8 eV ε₁ often grazes zero, so the plasmon can be many eV wide, and another zero could have counted. Its energy hasn't been tested against measurement."], "values": {"unscreened_plasma_energy_of_free_electrons_eV": 3.81, "polarisation_of_plasmon_and_onset": "none, as they are those of the mean ε", "lowest_plasmon_eV": 12.59, "interband_onset_eV": null, "reflectance_percent": {"450 nm": 50, "550 nm": 47, "633 nm": 51, "650 nm": 51}, "permittivity_at_633_nm": {"ε1": 5.2, "ε2": 21}, "dip_in_reflectance": {"wavelength_nm": 520, "reflectance_percent": 47}, "interband_ε2": {"0.5 eV": 26, "0.75 eV": 30, "1 eV": 28, "1.25 eV": 26, "1.5 eV": 26, "2 eV": 20, "3 eV": 23, "5 eV": 13}, "colour_CIELAB": {"L*": 75, "a*": 3, "b*": -2, "C*": 4}, "sunlight_absorbed_by_an_opaque_piece_percent": 46, "daylight_through_a_10_nm_film_percent": 24, "width_of_hyperbolic_range_eV": 0.0, "absorption_of_a_small_sphere_in_water_um2_per_um3": {"400 to 700 nm": 9.8, "700 to 1350 nm": 4.4}, "mean_interband_ε2_from_800_to_2500_nm": 28}, "structure": {"cell": {"a": 4.327, "c": 20.97}, "sites": [["Ti", "6c", 0, 0, 0.1297], ["Ti", "6c", 0, 0, 0.3809], ["Rh", "3a", 0, 0, 0], ["Ir", "6c", 0, 0, 0.2522]], "relaxed_in": "r²SCAN", "starting_structure": "a calculated one from the Alexandria database"}, "ground_state": {"method": "r²SCAN", "program": "dft", "energy_above_hull_meV_per_atom": 39, "magnetic_order": "none"}, "notes_on_the_results": {"notes": ["The mean ε₁ first rises through zero at 0.71 eV, but with an ε₂ of 34 that is too damped to count as a plasmon. The lowest zero that is sharp, or has little loss, is the plasmon at 12.59 eV.", "Up to 8 eV, the mean ε₂ of the transitions between bands has a local peak of 23 at 2.9 eV. It is already over 1 at 0.3 eV, the lowest energy that is looked at, so no onset is given. A clear window, in which it stays under 1 just above the plasmon, is looked for only where the plasmon lies under 5 eV.", "At 633 nm, depending on the polarisation, it reflects 53% across c and 47% along c, a contrast of 6 points.", "The absorption of a small sphere of it in water has no strong, clear peak between 0.5 and 5 eV, but rises to 39 μm² per μm³ by 5 eV. The sphere's plasmon needs ε₁ near −3.5 and a small ε₂.", "From 3.71 eV to 3.97 eV, ε₁ is negative for one polarisation and positive for another. But to count as hyperbolic it has to be larger in size than ε₂ in both, and no such range is 0.05 eV wide. Within that stretch it comes nearest at 3.75 eV, where ε is 0.74 + 19i across c and −1.1 + 23i along c."]}, "run_times": {"this_property": ["r²SCAN single point with independent-particle optics (7 atoms, 500 k-points, 120 bands, k·p interpolation between the k-points): 63 s on 4 vCPUs (AMD EPYC)."]}}